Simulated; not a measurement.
{"formula": "EuZnB5O10", "space_group": "P2_1/c", "property": "relaxed structure and formation energy", "method": {"name": "r²SCAN", "program": "dft", "known_error": "On oxides and halides in our tests, it missed measured formation enthalpies by 0.07 eV per atom and volumes by 1% on average. Its competing phases and elements may have used any of our builds. Put on one zero, their energies agreed within 0.13 meV per atom in nine of ten, but about one magnetic run in fifty ended in another state."}, "notes": ["A learned potential took the relaxation's first steps, and DFT finished it. No distortion of lower symmetry was looked for, except any that an order of spins or orbitals brings, so the crystal may be unstable against one.", "The hull is built from a list of measured and predicted phases of these elements, in the same method. Most of those were relaxed by a learned potential and then loosely by DFT, which in a few left the potential's cell as it was.", "A label such as B1 counts that element's sites, in the structure's order.", "Our list of phases has no other structure of this formula, so none was compared.", "r²SCAN puts Eu's filled 4f levels too high, which narrows the gap of a compound of divalent Eu or closes it, and its volume can be 5% too small. It also binds trivalent Eu too weakly, by about 0.6 eV for each Eu atom beyond its usual error, in our test against measurement.", "Beside the open 4f shell of trivalent Ce, Eu or Yb, the gap in r²SCAN usually opens at the 4f levels, and was 4 to 8 times too narrow in our tests on five oxides.", "r²SCAN can choose the wrong magnetic order, or give one to a crystal that really has none."], "caution": "Some of these results are doubtful; see the notes after them.", "values": {"formation_energy_eV_per_atom": -2.623, "energy_above_hull_meV_per_atom": 0, "cohesive_energy_eV_per_atom": 6.33, "band_gap_eV": 0.55, "gap_is_direct": false, "least_direct_gap_eV": 0.56, "density_g_per_cm3": 4.64, "volume_Å3_per_atom": 9.09, "magnetic_order": "ferromagnetic", "kind_of_order_is_decided_in_this_method": false, "net_moment_μB_per_formula_unit": 6.0, "dimensions_of_bonding": 3, "is_polar": false, "nearest_neighbours_Å": {"B–O": 1.34, "Zn–O": 2.03, "Eu–O": 2.29}, "neighbours": {"Eu": "10 O (9 at 2.29 to 2.64 and 1 at 2.99 Å) [1 more O at 3.51 Å]", "Zn": "6 O at 2.03 to 2.42 Å", "B1, B3 and B4": "4 O at 1.45 to 1.51 Å", "B2 and B5": "3 O at 1.34 to 1.38 Å", "O1, O7 and O8": "2 B at 1.36 to 1.51 Å (120 to 122° apart) and 1 Eu at 2.48 to 2.64 Å", "O2": "2 B at 1.47 and 1.49 Å (125° apart) and 2 Eu at 2.59 and 2.63 Å", "O3": "1 B at 1.34 Å and 2 Eu at 2.29 and 2.35 Å", "O4": "2 B at 1.47 and 1.48 Å (121° apart), 1 Zn at 2.42 Å and 1 Eu at 2.42 Å", "O5": "2 B at 1.48 and 1.49 Å (122° apart), 1 Zn at 2.19 Å and 1 Eu at 2.99 Å", "O6 and O10": "2 B at 1.37 to 1.50 Å (119 to 123° apart) and 1 Zn at 2.03 to 2.10 Å", "O9": "1 B at 1.37 Å, 2 Zn at 2.05 and 2.12 Å and 1 Eu at 2.49 Å"}, "shortest_distances_of_other_pairs_Å": {"Eu–B": 2.77, "Zn–Zn": 3.23, "Eu–Zn": 3.59, "Eu–Eu": 3.95}, "lowest_mixture_of_other_formulas": [{"formula": "Eu3B8O16", "space_group": "P-1", "share_of_atoms": 0.529, "formation_energy_eV_per_atom": -2.88, "structure_is_by_analogy": true}, {"formula": "ZnB4O7", "space_group": "Pbca", "share_of_atoms": 0.235, "formation_energy_eV_per_atom": -2.442, "structure_is_from": "the Materials Project"}, {"formula": "Zn4B6O13", "space_group": "I-43m", "share_of_atoms": 0.226, "formation_energy_eV_per_atom": -2.308, "structure_is_from": "the Materials Project"}, {"formula": "O2", "space_group": "C2/m", "share_of_atoms": 0.01, "formation_energy_eV_per_atom": -0.028, "structure_is_from": "the Materials Project"}], "energy_above_that_mixture_meV_per_atom": -3}, "measured": ["Measured at 293 K: a = 8.617 Å, b = 7.599 Å, c = 12.377 Å and β = 130.67° (Hao et al., CrystEngComm, 2014; COD 7216554). The relaxed volume is 0.5% larger. In the measured cell, the relaxed fractional coordinates put every atom within 0.05 Å of its measured place.", "Measured: volume 9.04 Å³/atom (293 K, diffraction)."], "structure": {"cell": {"a": 8.659, "b": 7.607, "c": 12.462, "beta": 131.17}, "sites": [["Eu", "4e", 0.0489, 0.1835, 0.2384], ["Zn", "4e", 0.4832, 0.5883, 0.8749], ["B", "4e", 0.0905, 0.6738, 0.6063], ["B", "4e", 0.1519, 0.6002, 0.9976], ["B", "4e", 0.2751, 0.0304, 0.0542], ["B", "4e", 0.3452, 0.5766, 0.2604], ["B", "4e", 0.4805, 0.1875, 0.9139], ["O", "4e", 0.0248, 0.7273, 0.9824], ["O", "4e", 0.0887, 0.1043, 0.9174], ["O", "4e", 0.1157, 0.5506, 0.8794], ["O", "4e", 0.1988, 0.7092, 0.2314], ["O", "4e", 0.2365, 0.5302, 0.6483], ["O", "4e", 0.3124, 0.5348, 0.1293], ["O", "4e", 0.3175, 0.088, 0.8062], ["O", "4e", 0.3237, 0.6271, 0.5079], ["O", "4e", 0.4273, 0.1517, 0.4315], ["O", "4e", 0.4494, 0.1497, 0.1326]], "relaxed_in": "r²SCAN", "before_relaxation": {"source": "a measured one from the Crystallography Open Database", "space_group": "P2_1/c", "cell": {"a": 8.617, "b": 7.599, "c": 12.377, "beta": 130.67}, "sites": [["Eu", "4e", 0.0536, 0.1824, 0.2374], ["Zn", "4e", 0.4825, 0.5897, 0.8748], ["B", "4e", 0.0898, 0.6768, 0.6075], ["B", "4e", 0.1528, 0.5995, 0.9971], ["B", "4e", 0.2761, 0.0313, 0.0556], ["B", "4e", 0.3452, 0.5758, 0.2605], ["B", "4e", 0.4809, 0.1867, 0.9127], ["O", "4e", 0.0244, 0.7273, 0.9818], ["O", "4e", 0.0915, 0.1061, 0.9168], ["O", "4e", 0.1171, 0.5498, 0.8792], ["O", "4e", 0.196, 0.7089, 0.231], ["O", "4e", 0.2325, 0.5279, 0.6484], ["O", "4e", 0.3117, 0.5339, 0.1289], ["O", "4e", 0.3167, 0.0884, 0.8057], ["O", "4e", 0.3239, 0.6262, 0.5091], ["O", "4e", 0.4266, 0.1511, 0.4294], ["O", "4e", 0.4518, 0.1497, 0.1348]]}}, "notes_on_the_results": {"notes": ["Through its 10 O, Eu shares edges with 2 Eu, 1 Zn and 5 B, and corners with 2 Zn and 7 B. Through its 6 O, Zn shares edges with 1 Eu, 1 Zn and 2 B, and corners with 2 Eu and 6 B. Through its 3 to 4 O, each B shares edges with 0 to 2 Eu and 0 to 1 Zn, and corners with 1 to 2 Eu, 0 to 2 Zn and 2 to 4 B (B–O–B 119 to 125°).", "The formation energy is relative to distorted bcc Eu (antiferromagnetic in r²SCAN), hcp Zn, α-rhombohedral B and O₂ molecules.", "The relaxed crystal is itself among the listed phases, one from the Materials Project, and the Materials Project or the COD lists a sample in its space group.", "Its Eu has a moment of about 6 μB, which marks it as trivalent, or nearly so. The real trivalent ion has no moment in its ground state, since its orbital moment, which is left out here, cancels its spin. r²SCAN also puts its one empty majority-spin 4f level at or just above the Fermi level, which closes any real gap or makes it far too narrow.", "The magnetic order is undecided, since the lowest states are too close to rank with confidence.", "The band gap is indirect, from the zone-boundary point k = (0.5, 0, 0) to a point near k = (0.03, 0.17, 0.01). Both edges of the gap belong to the majority spin. The least direct gap within one spin lies at the zone-boundary point k = (0.5, 0, 0). Here k is in the reciprocal axes of the conventional cell."]}, "run_times": {"relaxation_and_ground_state": ["The learned potential PET-OMat, first guess at the structure, which DFT may not use (68 atoms): 26 s on 4 vCPUs (AMD EPYC).", "r²SCAN single point, 22 runs (spin-polarised): from 19 s (68 atoms, 36 k-points, light settings) to 2.3 min (68 atoms, 72 k-points) on 16 vCPUs (AMD EPYC), summing to 19 min.", "r²SCAN relaxation (68 atoms, 36 k-points, spin-polarised, 7 steps): 59 s on 16 vCPUs (AMD EPYC).", "r²SCAN single point with band energies, 2 runs (68 atoms, 72 k-points, spin-polarised): 80 s (bands at 39 k-points) and 2.4 min (bands at 98 k-points) on 16 vCPUs (AMD EPYC).", "Together these used 6.3 vCPU-hours."]}}